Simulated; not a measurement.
{"formula": "Sr2Pd6InSb", "space_group": "C2/m", "property": "plasma frequency and Fermi velocity", "method": {"name": "r²SCAN", "program": "The DFT code and BoltzTraP2 26.3.1", "known_error": "In our tests on 28 metals, its plasma frequencies missed the measured ones by 13% in the median and were mostly too high, most of all in the magnets Fe and FeSn, at 1.7 and 2.6 times the measured."}, "notes": ["BoltzTraP2 interpolated the bands from 1877 irreducible k-points. The sums over the Fermi surface are at 300 K, without spin–orbit coupling. The plasma frequency is Drude's, unscreened. All electrons are taken to have one mean free path λ, which isn't calculated. Correlations that make electrons heavier are left out."], "structure": {"cell": {"a": 12.593, "b": 5.603, "c": 9.08, "beta": 134.86}, "sites": [["Sr", "4i", 0.4657, 0, 0.2145], ["Pd", "4i", 0.1558, 0, 0.404], ["Pd", "8j", 0.2453, 0.2539, 0.7366], ["In", "2a", 0, 0, 0], ["Sb", "2c", 0, 0, 0.5]], "relaxed_in": "r²SCAN", "starting_structure": "a calculated one from the Alexandria database"}, "values": {"plasma_frequency_eV": 2.96, "rms_fermi_velocity_1e5_m_per_s": 3.98, "resistivity_times_mean_free_path_1e-16_ohm_m2": 24.5, "lowest_plasma_frequency_eV": 2.54, "highest_plasma_frequency_eV": 3.17, "resistivity_times_mean_free_path_along_best_axis_1e-16_ohm_m2": 22.0, "resistivity_times_mean_free_path_along_worst_axis_1e-16_ohm_m2": 31.1}, "ground_state": {"method": "r²SCAN", "program": "dft", "energy_above_hull_meV_per_atom": 104, "magnetic_order": "none"}, "notes_on_the_results": {"notes": ["The plasma frequency is 3.17 eV at 19° from a, 3.13 along b and 2.54 at 19° from the normal to the ab plane, with a root mean square of 2.96. On their own k-mesh, these sums have 0.48 states per eV and atom at the Fermi level.", "The resistivity times λ is 22.0 × 10⁻¹⁶ Ω m² at 19° from a, 22.2 along b and 31.1 at 19° from the normal to the ab plane, with a harmonic mean of 24.5."]}, "run_times": {"this_property": ["r²SCAN single point with band energies, 8 runs (10 atoms, 245 k-points): from 15 s (bands at 94 k-points) to 41 s (bands at 938 k-points) on 16 vCPUs, summing to 3.7 min.", "BoltzTraP2, band interpolation and Boltzmann transport, 4 runs (10 atoms, 4 bands): from 3 s (94 irreducible k-points) to 19 s (1,877 irreducible k-points) on 4 vCPUs, summing to 29 s.", "Together these used 61 vCPU-minutes."]}}